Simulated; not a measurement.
{"formula": "Ba2Pd2In", "space_group": "C2/c", "property": "Bader charges", "method": {"name": "r²SCAN, with Bader's analysis of the density", "program": "our DFT code", "known_error": "In our tests on over 100 crystals, our DFT code's and VASP's mean charges of an element differed by 0.01 e in the median, and by about 0.3 e at most, in perchlorates, where our DFT code's match a calculation with all the electrons."}, "notes": ["A Bader charge is not an oxidation state: in a salt it's usually smaller, and in an alloy it also counts how the atoms share the space.", "Our own script averages the atoms' charges, and gives any maximum of the density on a bond between two like atoms of a non-metal or metalloid to those atoms.", "Electrons between the atoms, as in an electride, count as an atom's unless the density has a maximum there."], "values": {"mean_charges_e": {"Ba": 1.15, "Pd": -1.0, "In": -0.3}, "mean_basin_volumes_Å3": {"Ba": 28.2, "Pd": 27.6, "In": 29.8}}, "structure": {"cell": {"a": 10.87, "b": 6.345, "c": 8.444, "beta": 103.81}, "sites": [["Ba", "8f", 0.1468, 0.1415, 0.1448], ["Pd", "8f", 0.1344, 0.3637, 0.5033], ["In", "4e", 0, 0.6246, 0.25]], "relaxed_in": "r²SCAN", "starting_structure": "a calculated one, made by putting other elements into a structure from the Materials Project or the Crystallography Open Database and relaxing it with the learned potential PET-OMat"}, "ground_state": {"method": "r²SCAN", "program": "our DFT code", "energy_above_hull_meV_per_atom": 0, "magnetic_order": "none"}, "run_times": {"this_property": ["Our DFT code, r²SCAN single point with Bader charges (10 atoms, 300 k-points): 15 s on 16 vCPUs (AMD EPYC)."]}}